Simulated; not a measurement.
{"molecule": "IrCp(CO)(OH2)", "what": "The cross section and rate for the ionisation of aqua(carbonyl)(cyclopentadienyl)iridium by electrons, with its polarisability, in the gas", "formula": "C6H7IrO2", "ligands": {"Cp": "cyclopentadienyl", "CO": "carbonyl", "OH2": "aqua"}, "about": "Each species is calculated as one molecule in vacuum, in its lowest form found. Molecules are chosen to fill series, and some have never been made.", "series": ["The ions of MCp(CO)(OH2), in the gas", "The ions of IrCp(CO)L (L neutral), in the gas"], "method": {"structure": "The lowest form found of the neutral, a singlet, from starts that the learned potential OrbMol-v2 proposed. It was relaxed in ωB97X-D3(BJ), in PySCF.", "cross_section": "The binary-encounter-Bethe (BEB) model of Kim and Rudd (Phys. Rev. A 50, 3954), a formula with no fitted constant, on the binding and kinetic energies of Hartree–Fock orbitals from PySCF 2.15.1. Those are in def2-TZVP. The level with the largest share (96%) of the orbital that ωB97X-D3(BJ)'s ion lacks is moved to ωB97M-V's vertical ionisation energy, as is any that lies above that, and the others keep Hartree–Fock's energies, which are often too deep. The rates depend strongly on those levels, so they're rougher than the peak. It's the total over all the ions that a collision gives, but leaves out excitation followed by autoionisation. Orbitals of like energies are listed together. Atoms beyond Ne have that basis uncontracted, and SBKJC core potentials, after Huo and Kim (Chem. Phys. Lett. 319, 576). Ionisation from those cores is left out.", "on_G₀W₀'s_levels": "The same sum, on ωB97X-D3(BJ)'s orbitals in that basis, with their binding energies from PySCF's G₀W₀ (density-fitted, by analytic continuation), and with no level moved. Each estimates a band of the photoelectron spectrum, without spin–orbit coupling, though beyond about 20 eV a real band often breaks up into satellites. Levels that DFT puts deeper than 40 eV only keep DFT's energies, and are marked so. A level's make-up is Löwdin's, in the free atoms' orbitals.", "dipole_and_polarisability": "ωB97M-V without its VV10 term, in PySCF, with all electrons in x2c-TZVPPall and diffuse functions. The polarisability is the electronic part alone, from the dipole in small static fields."}, "checks_against_measurements": ["On 1 measured peak cross section of a transition metal's compound, BEB on Hartree–Fock's levels is off by 0.30 Å² (2.0%), but that is too few to judge. BEB on G₀W₀'s levels is off by 9.7%.", "The rates, and the cross sections away from the peak, aren't checked.", "On 23 measured first photoelectron bands of transition metals' compounds (mostly closed shells), G₀W₀ is off by a mean of 0.25 eV (2.6%) and at most 0.7 eV, which passes the limit of 5% that was set beforehand. Their deeper levels aren't checked.", "On 16 measured polarisabilities (of hydrides, halides, three metallocenes and OsO4), ωB97M-V is off by a mean of 0.31 Å³ (3.6%), which passes the limit of 6% that was set beforehand, as do its trends. It had no case like this one, so this counts as unchecked."], "vertical_ionisation_energy_eV": {"ωB97M-V": 6.43, "PBE0-D3(BJ)": 6.38, "r²SCAN-D4": 6.34, "B2GP-PLYP-D3(BJ)": 6.49}, "Hartree–Fock_orbitals_[binding_eV,kinetic_eV,electrons]": [[6.6, 39.7, 2, "moved to the ionisation energy"], [8.9, 51.3, 2], [9.9, 54.5, 2], [10.0, 34.0, 2], [10.5, 57.1, 2], [11.2, 43.7, 2], [14.4, 35.2, 4], [14.6, 34.5, 2], [15.1, 36.0, 2], [15.6, 35.4, 2], [15.7, 53.8, 2], [16.2, 49.7, 2], [16.5, 55.0, 2], [17.6, 52.9, 2], [18.4, 55.9, 2], [19.5, 27.7, 2], [20.3, 36.2, 4], [20.9, 61.1, 2], [21.5, 49.3, 2], [26.4, 41.2, 4], [32.1, 38.0, 2], [38.9, 74.0, 4], [65.7, 59.9, 6], [113.0, 45.6, 2], [306.4, 436.0, 12], [561.0, 794.4, 4]], "BEB_cross_section_Å²": {"8 eV": 0.515, "10 eV": 1.29, "12 eV": 2.71, "15 eV": 4.85, "20 eV": 8.99, "30 eV": 15.5, "50 eV": 21.1, "70 eV": 22.4, "100 eV": 22.0, "200 eV": 17.8, "500 eV": 10.6, "1000 eV": 6.5}, "its_peak": {"eV": 77, "Å²": 22.5}, "BEB_rate_coefficient_for_Maxwellian_electrons_m³_per_s": {"kT = 2 eV": {"value": 1.7e-15, "with_the_methods'_highest_and_lowest_ionisation_energies": [1.6e-15, 1.8e-15]}, "kT = 3 eV": {"value": 8.4e-15, "with_the_methods'_highest_and_lowest_ionisation_energies": [8.3e-15, 8.7e-15]}, "kT = 5 eV": {"value": 3.9e-14, "with_the_methods'_highest_and_lowest_ionisation_energies": [3.9e-14, 4e-14]}, "kT = 10 eV": {"value": 1.7e-13, "with_the_methods'_highest_and_lowest_ionisation_energies": [1.7e-13, 1.7e-13]}}, "on_G₀W₀'s_levels": {"G₀W₀_levels_[binding_eV,kinetic_eV,electrons,make-up]": [[6.3, 44.1, 2, "53% C 2p, 35% Ir 5d"], [7.4, 50.5, 2, "79% Ir 5d"], [8.3, 54.7, 2, "83% Ir 5d"], [8.8, 57.6, 2, "74% Ir 5d"], [9.7, 37.1, 2, "77% C 2p"], [10.1, 42.4, 2, "55% C 2p, 38% Ir 5d"], [13.1, 37.0, 6, "75% C 2p"], [13.7, 44.7, 2, "48% C 2p, 38% O 2p"], [14.0, 39.2, 2, "58% C 2p, 20% H 1s"], [14.1, 48.0, 4, "48% O 2p, 37% C 2p"], [14.7, 50.8, 2, "58% O 2p, 25% C 2p"], [15.2, 55.6, 2, "44% O 2p, 24% C 2p"], [16.7, 56.0, 2, "75% O 2p"], [17.6, 31.9, 2, "48% C 2p, 25% H 1s"], [17.9, 50.5, 2, "29% C 2s, 24% C 2p"], [18.0, 38.6, 4, "44% C 2p, 26% C 2s"], [20.3, 50.5, 2, "70% O 2p, 27% H 1s"], [22.6, 42.0, 4, "55% C 2s, 29% C 2p"], [27.0, 38.5, 2, "61% C 2s, 25% C 2p"], [32.8, 77.4, 2, "58% O 2s"], [33.9, 72.3, 2, "71% O 2s, 24% H 1s"], [58.5, 60.6, 4, "99% Ir 5p", "DFT's"], [59.4, 60.0, 2, "97% Ir 5p", "DFT's"], [101.9, 46.7, 2, "96% Ir 5s", "DFT's"], [280.3, 435.5, 12, "99% C 1s", "DFT's"], [524.4, 793.8, 4, "100% O 1s", "DFT's"]], "BEB_cross_section_Å²": {"8 eV": 0.675, "10 eV": 2.11, "12 eV": 3.97, "15 eV": 6.87, "20 eV": 12.2, "30 eV": 19.6, "50 eV": 25.6, "70 eV": 26.7, "100 eV": 26.0, "200 eV": 20.7, "500 eV": 12.3, "1000 eV": 7.45}, "its_peak": {"eV": 72, "Å²": 26.8}, "BEB_rate_coefficient_for_Maxwellian_electrons_m³_per_s": {"kT = 2 eV": 2.5e-15, "kT = 3 eV": 1.2e-14, "kT = 5 eV": 5.3e-14, "kT = 10 eV": 2.2e-13}, "agreement": "Its first level, at 6.27 eV, is 3% below ωB97M-V's vertical ionisation energy without its spin–orbit shift. Its peak is 19% above that on Hartree–Fock's levels, and its rate at kT = 3 eV is 42% above theirs."}, "in_ωB97M-V": {"dipole_moment_D": 3.16, "mean_polarisability_Å³": 16.8}, "atoms_in_ωB97X-D3(BJ)_Å": "Ir 0.000 0.000 0.000; C 0.202 -0.677 2.167; C 1.126 -1.450 1.394; C 1.971 -0.513 0.726; C 1.615 0.825 1.178; C 0.552 0.710 2.123; H -0.624 -1.093 2.747; H 1.154 -2.534 1.308; H 2.797 -0.754 0.058; H 2.135 1.742 0.902; H 0.079 1.517 2.678; C 0.141 0.614 -1.714; O 0.215 1.001 -2.808; O -2.130 -0.459 -0.298; H -2.563 0.360 -0.574; H -2.188 -1.064 -1.049", "run_times": ["ωB97X-D3(BJ) relaxations of a neutral species, with its vibrations, and its single points in four functionals and with spin–orbit coupling, and its ions at that structure, its Hartree–Fock orbitals and its dipole in small fields, in PySCF (16 atoms): 1,300 s on 8 vCPUs (AMD EPYC).", "ωB97X-D3(BJ) single points of a neutral and its cation, with the neutral's Hartree–Fock orbitals and G0W0 levels, in PySCF (16 atoms): 201 s on 8 vCPUs (AMD EPYC)."]}